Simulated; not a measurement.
{"formula": "LaRu4B4", "space_group": "P4_2/n", "property": "relaxed structure and formation energy", "method": {"name": "r²SCAN", "program": "dft", "known_error": "On alloys and other crystals with few anions or none in our tests, it missed measured formation enthalpies by 0.05 eV per atom and volumes by 1.5% on average. Its competing phases and elements may have used one too. Put on one zero, their energies agreed within 0.13 meV per atom in nine of ten, but about one magnetic run in fifty ended in another state."}, "notes": ["A learned potential took the relaxation's first steps, and DFT finished it. No distortion of lower symmetry was looked for, except any that an order of spins or orbitals brings, so the crystal may be unstable against one.", "The hull is built from a list of measured and predicted phases of these elements, in the same method. Most of those were relaxed by a learned potential and then loosely by DFT, which in a few left the potential's cell as it was.", "In our tests the cohesive energies of 22 transition metals missed by 0.4 eV per atom on average, and a compound carries its elements' errors in proportion.", "The states at the Fermi level are averaged over about 0.1 eV.", "The formation energy is relative to double hcp La, hcp Ru and α-rhombohedral B."], "values": {"formation_energy_eV_per_atom": -0.525, "energy_above_hull_meV_per_atom": 10, "cohesive_energy_eV_per_atom": 6.51, "band_gap_eV": 0.0, "states_at_fermi_level_per_eV_per_atom": 0.72, "unenhanced_sommerfeld_coefficient_mJ_per_K2_per_mol_of_atoms": 1.7, "density_g_per_cm3": 8.54, "volume_Å3_per_atom": 12.67, "magnetic_order": "none", "dimensions_of_bonding": 3, "is_polar": false, "nearest_neighbours_Å": {"B–B": 1.8, "Ru–B": 2.13, "La–B": 2.96}, "neighbours": {"La": "12 B (4 at 2.96, 4 at 3.03 and 4 at 3.49 Å), 8 Ru (4 at 3.19 and 4 at 3.22 Å) and 2 La at 3.99 Å [4 more Ru at 3.71 Å]", "Ru": "5 B (4 at 2.13 to 2.16 and 1 at 2.73 Å), 6 Ru (1 at 2.71, 4 at 2.77 and 1 at 2.92 Å) and 2 La at 3.19 and 3.22 Å", "B": "1 B at 1.80 Å, 5 Ru (4 at 2.13 to 2.16 and 1 at 2.73 Å) and 3 La (1 at 2.96, 1 at 3.03 and 1 at 3.49 Å)"}, "lowest_mixture_of_other_formulas": [{"formula": "La2Ru7B8", "space_group": "P4_2/m", "share_of_atoms": 0.944, "formation_energy_eV_per_atom": -0.567, "structure_is_by_analogy": true}, {"formula": "Ru", "share_of_atoms": 0.056}], "energy_above_that_mixture_meV_per_atom": 10}, "measured": ["Measured at an unlisted temperature: a = 7.541 Å and c = 4.012 Å (Grüttner and Yvon, Acta Crystallographica B, 1979; COD 2105438). The relaxed volume is the same. In the measured cell, the relaxed fractional coordinates put every atom within 0.05 Å of its measured place.", "Measured: volume 12.68 Å³/atom (diffraction)."], "structure": {"origin_choice": 2, "cell": {"a": 7.563, "c": 3.988}, "sites": [["La", "2a", 0.25, 0.25, 0.25], ["Ru", "8g", 0.1063, 0.6427, 0.1424], ["B", "8g", 0.0375, 0.9157, 0.1419]], "relaxed_in": "r²SCAN", "before_relaxation": {"source": "a measured one from the Crystallography Open Database", "space_group": "P4_2/n", "origin_choice": 2, "cell": {"a": 7.541, "c": 4.012}, "sites": [["La", "2a", 0.25, 0.25, 0.25], ["Ru", "8g", 0.1074, 0.6413, 0.141], ["B", "8g", 0.043, 0.917, 0.144]]}}, "notes_on_the_results": {"notes": ["Learned potentials relaxed some other structures of this formula and put them higher, and DFT didn't calculate them, so one may still be lower. The nearest is in space group I4_1/acd, and is estimated to lie about 55 meV per atom higher.", "The relaxed crystal is itself among the listed phases, one from the Materials Project, and the Materials Project or the COD lists a sample in its space group.", "No lower state came from starting with parallel or opposed spins."]}, "run_times": {"relaxation_and_ground_state": ["r²SCAN single point, 3 runs (18 atoms): from 7 s (192 k-points, light settings) to 25 s (54 k-points, spin-polarised) on 4 vCPUs (AMD EPYC), summing to 41 s.", "r²SCAN single point, 10 runs: from 7 s to 22 s (both of those: 18 atoms, 160 k-points, spin-polarised, light settings) on 16 vCPUs (AMD EPYC), summing to 1.9 min.", "r²SCAN relaxation (18 atoms, 160 k-points, 7 steps): 13 s on 16 vCPUs (AMD EPYC).", "r²SCAN single point with band energies (18 atoms, 192 k-points, bands at 131 k-points): 11 s on 16 vCPUs (AMD EPYC).", "Together these used 39 vCPU-minutes."]}}